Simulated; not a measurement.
{"formula": "La4Rh7P6", "space_group": "Im-3m", "property": "relaxed structure and formation energy", "method": {"name": "r²SCAN", "program": "dft", "known_error": "On compounds other than oxides and halides in our tests, it missed measured formation enthalpies by 0.06 eV per atom and volumes by 1.6% on average. Its competing phases and elements may have used any of our builds. Put on one zero, their energies agreed within 0.13 meV per atom in nine of ten, but about one magnetic run in fifty ended in another state."}, "notes": ["A learned potential took the relaxation's first steps, and DFT finished it. No distortion of lower symmetry was looked for, except any that an order of spins or orbitals brings, so the crystal may be unstable against one.", "The hull is built from a list of measured and predicted phases of these elements, in the same method. Most of those were relaxed by a learned potential and then loosely by DFT, which in a few left the potential's cell as it was.", "In our tests the cohesive energies of 22 transition metals missed by 0.4 eV per atom on average, and a compound carries its elements' errors in proportion.", "The states at the Fermi level are averaged over about 0.1 eV.", "A label such as Rh1 counts that element's sites, in the structure's order.", "The formation energy is relative to double hcp La, fcc Rh and black P (measured enthalpies usually start from red P or else from white P, which lies higher).", "Our list of phases has no other structure of this formula, so none was compared."], "caution": "Some of these results are doubtful; see the notes after them.", "structure": {"cell": {"a": 8.453}, "sites": [["La", "8c", 0.25, 0.25, 0.25], ["Rh", "2a", 0, 0, 0], ["Rh", "12d", 0.25, 0, 0.5], ["P", "12e", 0.3372, 0, 0]], "relaxed_in": "r²SCAN", "before_relaxation": {"source": "a guess, made by putting other elements into a known structure and scaling its cell", "space_group": "Im-3m", "cell": {"a": 8.456}, "sites": [["La", "8c", 0.25, 0.25, 0.25], ["Rh", "2a", 0, 0, 0], ["Rh", "12d", 0.25, 0, 0.5], ["P", "12e", 0.3219, 0, 0]]}}, "values": {"formation_energy_eV_per_atom": -1.084, "energy_above_hull_meV_per_atom": 208, "cohesive_energy_eV_per_atom": 5.44, "band_gap_eV": 0.0, "states_at_fermi_level_per_eV_per_atom": 0.5, "unenhanced_sommerfeld_coefficient_mJ_per_K2_per_mol_of_atoms": 1.18, "density_g_per_cm3": 8.04, "volume_Å3_per_atom": 17.77, "magnetic_order": "ferromagnetic", "kind_of_order_is_decided_in_this_method": false, "net_moment_μB_per_formula_unit": 0.41, "dimensions_of_bonding": 3, "is_polar": false, "nearest_neighbours_Å": {"Rh–P": 2.52, "La–Rh": 2.99}, "neighbours": {"La": "6 Rh at 2.99 Å and 6 P at 3.08 Å [LaP₆ octahedron, angles 82 to 98°]", "Rh1": "6 P at 2.85 Å [RhP₆ octahedron]", "Rh2": "4 P at 2.52 Å, 4 La at 2.99 Å and 4 Rh at 2.99 Å", "P": "5 Rh (4 at 2.52 and 1 at 2.85 Å), 1 P at 2.75 Å and 4 La at 3.08 Å"}, "lowest_mixture_of_other_formulas": [{"formula": "La7Rh17P12", "space_group": "C2/m", "share_of_atoms": 0.847, "formation_energy_eV_per_atom": -1.214, "structure_is_by_analogy": true}, {"formula": "LaP", "space_group": "Fm-3m", "share_of_atoms": 0.118, "formation_energy_eV_per_atom": -1.823, "structure_is_from": "the Materials Project"}, {"formula": "LaRhP", "space_group": "I4_1md", "share_of_atoms": 0.035, "formation_energy_eV_per_atom": -1.399, "structure_is_from": "the Materials Project"}], "energy_above_that_mixture_meV_per_atom": 208}, "notes_on_the_results": {"notes": ["Through its 6 P, La shares faces with 2 Rh, edges with 6 La and 6 Rh, and corners with 6 La (La–P–La 152°) and 12 Rh. Through its 6 P, Rh1 shares faces with 8 La, and corners with 24 Rh (Rh–P–Rh 123°). Through its 4 P, Rh2 shares edges with 4 La and 6 Rh, and corners with 8 La and 4 Rh (Rh–P–Rh 123°).", "The magnetic order is undecided, since the lowest states are too close to rank with confidence. DFT often gives a metal weak moments that the real one lacks, so this one's may not be real."]}, "run_times": {"relaxation_and_ground_state": ["The learned potential PET-MAD, first guess at the structure, which DFT may not use (17 atoms): 22 s on 4 vCPUs (AMD EPYC).", "r²SCAN single point, 6 runs (17 atoms): from 13 s (5×5×5 k-mesh, light settings) to 34 s (108 k-points, spin-polarised, light settings) on 4 vCPUs (Intel Xeon), summing to 2.0 min.", "r²SCAN single point, 3 runs (spin-polarised): from 17 s (17 atoms, 7×7×7 k-mesh) to 81 s (34 atoms, 108 k-points, light settings) on 16 vCPUs, summing to 2.3 min.", "r²SCAN relaxation (17 atoms, 5×5×5 k-mesh, spin-polarised, 5 steps): 25 s on 16 vCPUs (Intel Xeon).", "r²SCAN single point with band energies (17 atoms, 7×7×7 k-mesh, bands at 47 k-points, spin-polarised): 61 s on 16 vCPUs (Intel Xeon).", "Together these used 69 vCPU-minutes."]}}